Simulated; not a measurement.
{"formula": "Pd3CuAs", "space_group": "P2_1/m", "property": "orbital make-up of the electronic states", "method": {"name": "r²SCAN, with Löwdin's projections of the states", "program": "our DFT code", "known_error": "In our tests on 61 crystals, our DFT code and VASP agreed within 0.05 eV on a centre and 1 point on a share nine times in ten, but another choice of orbitals often changes a share by 10 to 60% of itself, and typically moves a centre by 0.1 eV, or by 0.3 for an early metal's d and 0.7 for a metal's p."}, "notes": ["Our DFT code projects the states on free atoms' orbitals, made orthogonal by Löwdin's method, and our own script averages over energy, so counts and shares are approximate.", "A shell's centre is the mean energy of the middle 80% of its filled states, over all its element's atoms, and its marks are the means around their 10% and 90% points. Its count includes its share of the bonds, so a formally empty shell has one too.", "Energies are from the Fermi level, and states are counted down to −12 eV, or −17 for As 4s and As 4p. A shell may have gaps between its marks, so its centre is a mean and needn't be a level. Weight in a distant band can pull a mark far out, and the centre too.", "Densities of states are of both spins, and are converged to about 5%, except beside narrow peaks and in dips. Those at the Fermi level are averaged over about 0.1 eV, so beside a steep edge they take in its tail.", "The rest of the states lies in shells that aren't named, such as most elements' outer s, or in no orbital, as between the atoms. Most metals' empty p shells aren't projected on, so their neighbours' counts and shares take in part of that weight."], "values": {"filled_shells": {"Pd 4d": {"electrons_per_atom": 9.3, "centre_eV": -3.0, "lower_mark_eV": -5.2, "upper_mark_eV": -1.2}, "Cu 3d": {"electrons_per_atom": 9.7, "centre_eV": -2.62, "lower_mark_eV": -4.1, "upper_mark_eV": -1.4}, "As 4s": {"electrons_per_atom": 1.6, "centre_eV": -11.93, "lower_mark_eV": -13.0, "upper_mark_eV": -3.5}, "As 4p": {"electrons_per_atom": 3.4, "centre_eV": -4.91, "lower_mark_eV": -6.7, "upper_mark_eV": -1.0}}, "states_at_the_fermi_level_per_eV_per_atom": 0.35, "mean_states_per_eV_per_atom_in_ranges_from_the_fermi_level": {"−1.5 to 0 eV": 0.91, "−0.3 to 0 eV": 0.35, "0 to 0.3 eV": 0.4, "0 to 1.5 eV": 0.37}, "shares_at_the_fermi_level_percent": {"Pd 4d": 48, "As 4p": 24, "Cu 3d": 8, "As 4s": 5, "the rest": 14}, "states_at_the_fermi_level_per_eV_per_atom_of_its_element": {"Pd 4d": 0.28, "Cu 3d": 0.15, "As 4s": 0.086, "As 4p": 0.42}}, "structure": {"cell": {"a": 5.428, "b": 4.192, "c": 6.682, "beta": 106.43}, "sites": [["Pd", "2e", 0.1766, 0.25, 0.0328], ["Pd", "2e", 0.3292, 0.25, 0.4683], ["Pd", "2e", 0.7803, 0.25, 0.2774], ["Cu", "2e", 0.5406, 0.25, 0.8706], ["As", "2e", 0.874, 0.25, 0.689]], "relaxed_in": "r²SCAN", "starting_structure": "a calculated one from the Alexandria database"}, "ground_state": {"method": "r²SCAN", "program": "our DFT code", "energy_above_hull_meV_per_atom": 65, "magnetic_order": "none"}, "notes_on_the_results": {"notes": ["Within 1.5 eV of the Fermi level the density of states, per eV and atom and averaged over about 0.1 eV, is highest (2.06) at −1.35 eV. Within 1.5 eV of the Fermi level it is lowest (0.29) at the upper end of that range."]}, "run_times": {"this_property": ["Our DFT code, r²SCAN single point with density of states (10 atoms, 378 k-points, 2,080-point k-mesh for the density of states): 41 s on 16 vCPUs (AMD EPYC)."]}}